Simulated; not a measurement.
{"formula": "MnPd5S", "space_group": "P4/mmm", "property": "surface energy and work function", "of": {"face": "(0 0 1)", "termination": "half a plane of S, with 2 Pd at 1.46 Å beneath it as cut"}, "method": {"name": "r²SCAN on a slab", "program": "dft", "known_error": "In our r²SCAN tests on four faces of Fe and Ni, work functions were 0.25 to 1.0 eV too low, and Fe's mean surface energy matched measurement; other magnets' are untested."}, "notes": ["The slab was started in the crystal's magnetic order, and no other was tried at the face.", "The surface stress is rough: in our test on one face of a metal, it went from 0.8 to 1.9 N/m with the mesh and the thickness.", "The moments are sizes, for each element's outermost atoms, however deep those lie. Each is within a sphere whose radius is about 0.4 of its atom's shortest bond, so a change in that bond at the face changes the value by that alone.", "The cut leaves half of one plane on each side, and a face that ends in a whole plane can have very different values.", "The cut breaks 25.8 Pd–S (2.45 Å) and 12.9 Pd–Pd (2.92 Å) bonds per nm², for the two new faces together.", "The slab is bare and stoichiometric. A learned potential (PET-OMat) chose its cut and starting positions, from which r²SCAN relaxed it. A reconstruction may have been missed, and no other thickness was tried.", "The remaining notes are on the crystal's structure and ground state.", "r²SCAN can give a metal moments that are too large, or that the real one lacks, and can choose the wrong order."], "structure": {"cell": {"a": 3.936, "c": 6.856}, "sites": [["Mn", "1a", 0, 0, 0], ["Pd", "1c", 0.5, 0.5, 0], ["Pd", "4i", 0, 0.5, 0.2867], ["S", "1d", 0.5, 0.5, 0.5]], "relaxed_in": "r²SCAN", "starting_structure": "a calculated one, made by putting other elements into a structure from the Materials Project or the Crystallography Open Database and relaxing it with the learned potential PET-OMat", "slab": {"atoms": 28, "thickness_A": 13.7, "surface_cell": {"a": 5.57, "b": 5.57, "gamma": 90.0}}}, "values": {"surface_energy_J_per_m2": 0.83, "work_function_eV": 5.31, "tensile_surface_stress_averaged_over_directions_N_per_m": 1.3, "outer_atoms_move_out_from_slab_middle_A": {"S": -0.34}, "moment_within_spheres_of_topmost_atoms_μB": {"Mn": 4.24}, "their_moment_within_spheres_in_the_crystal_μB": {"Mn": 4.31}}, "ground_state": {"method": "r²SCAN", "program": "dft", "energy_above_hull_meV_per_atom": 0, "magnetic_order": "antiferromagnetic"}, "run_times": {"this_property": ["The learned potential PET-OMat, first guess at the structure, which DFT may not use (14 atoms): 9 s on 4 vCPUs (AMD EPYC).", "The learned potential PET-OMat, screening and relaxations of candidate slabs, 3 runs (at most 96 atoms): from 58 s (1 face) to 3.4 min (11 faces) on 16 vCPUs, summing to 5.7 min.", "r²SCAN relaxation in a fixed cell (28 atoms, 49 k-points, spin-polarised, cell with vacuum, 4 steps): 4.8 min on 4 vCPUs (Intel Xeon Platinum 8259CL).", "r²SCAN relaxation in a fixed cell, 4 runs (42 atoms, 30 k-points, spin-polarised, cell with vacuum): from 2.6 min to 4.5 min (both of those: 5 steps) on 16 vCPUs (Intel Xeon), summing to 15 min.", "r²SCAN single point, 2 runs (28 atoms, spin-polarised): 83 s (500 k-points) and 6.1 min (100 k-points, cell with vacuum) on 4 vCPUs.", "r²SCAN single point, 6 runs (spin-polarised): from 42 s (14 atoms, 952 k-points) to 6.3 min (42 atoms, 56 k-points, cell with vacuum) on 16 vCPUs (Intel Xeon), summing to 20 min.", "Together these used 12 vCPU-hours.", "These runs were for 5 cuts of its faces together."]}}